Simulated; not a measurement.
{"formula": "Mg4CuZn", "space_group": "I422", "property": "plasma frequency and Fermi velocity", "method": {"name": "r²SCAN", "program": "The DFT code and BoltzTraP2 26.3.1", "known_error": "In our tests on 28 metals, its plasma frequencies missed the measured ones by 13% in the median and were mostly too high, most of all in the magnets Fe and FeSn, at 1.7 and 2.6 times the measured."}, "notes": ["BoltzTraP2 interpolated the bands from 434 irreducible k-points. The sums over the Fermi surface are at 300 K, without spin–orbit coupling. The plasma frequency is Drude's, unscreened. All electrons are taken to have one mean free path λ, which isn't calculated. Correlations that make electrons heavier are left out."], "structure": {"cell": {"a": 6.561, "c": 5.162}, "sites": [["Mg", "8j", 0.3358, 0.8358, 0.25], ["Cu", "2a", 0, 0, 0], ["Zn", "2b", 0, 0, 0.5]], "relaxed_in": "r²SCAN", "starting_structure": "a calculated one from the Alexandria database"}, "values": {"plasma_frequency_eV": 6.66, "rms_fermi_velocity_1e5_m_per_s": 10.2, "resistivity_times_mean_free_path_1e-16_ohm_m2": 12.0, "lowest_plasma_frequency_eV": 6.39, "highest_plasma_frequency_eV": 6.8, "resistivity_times_mean_free_path_along_best_axis_1e-16_ohm_m2": 11.5, "resistivity_times_mean_free_path_along_worst_axis_1e-16_ohm_m2": 13.0}, "ground_state": {"method": "r²SCAN", "program": "dft", "energy_above_hull_meV_per_atom": 17, "magnetic_order": "none"}, "notes_on_the_results": {"notes": ["The plasma frequency is 6.80 eV in the ab plane and 6.39 along c, with a root mean square of 6.66. On their own k-mesh, these sums have 0.30 states per eV and atom at the Fermi level.", "The resistivity times λ is 11.5 × 10⁻¹⁶ Ω m² in the ab plane and 13.0 along c, with a harmonic mean of 12.0."]}, "run_times": {"this_property": ["r²SCAN single point with band energies, 2 runs (6 atoms, 8×8×8 k-mesh): 12 s (bands at 75 k-points) and 16 s (bands at 196 k-points) on 4 vCPUs (AMD EPYC).", "r²SCAN single point with band energies, 3 runs (6 atoms, 8×8×8 k-mesh): from 9 s (bands at 434 k-points) to 13 s (bands at 320 k-points) on 16 vCPUs (AMD EPYC), summing to 32 s.", "BoltzTraP2, band interpolation and Boltzmann transport, 3 runs (6 atoms, 4 bands): from 10 s (75 irreducible k-points) to 13 s (196 irreducible k-points) on 4 vCPUs (AMD EPYC), summing to 33 s.", "Together these used 13 vCPU-minutes."]}}